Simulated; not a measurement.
{"material": "amorphous Zr₉₂Ba₈ oxide", "family": "amorphous high-κ oxides", "design": {"base": "Zr", "second": "Ba", "second_percent": 8, "third": null, "third_percent": 0, "fourth": null, "fourth_percent": 0, "nitrogen": 0}, "nominal_atomic_percent": {"Ba": 2.74, "O": 65.75, "Zr": 31.51}, "method": "One cell of this glass, which learned potentials quenched from the melt and DFT then relaxed. One cell's values scatter about the glass's. Springs kept the hot anions from pairing. So fast a quench leaves more disorder than a real glass has, and the composition may really crystallise or unmix. VASP then calculated the cells in r²SCAN+rVV10 at one k-point, without spin. A cell counts as relaxed if no force is over 0.15 eV/Å. A learned potential proposes how the ions follow a strain or a field, and directions in which it slides are pinned. That can leave one cell's modulus a fifth too high. The moduli are Voigt's averages, an upper bound. Neighbours are counted within 1.32 times the cation's usual distance to its three nearest anions, and their means are over the cations. The mean bond length averages each kind of bond's median. The formation energy is from the elements' crystals and molecules, whose runs had their own cutoff and k-meshes, with no correction. The electrons' responses are plain r²SCAN's. The spectrum is of independent electrons on a finer mesh, with the empty bands raised by HSE06's shift. Tauc's line is fitted where α is 30,000 to 200,000 per cm, and no gap is given where it ends well below the cells' lowest transitions. The index is at 633 nm, from ε∞ in a finite field, with that spectrum's dispersion.", "check_against_measurements": {"summary": "Against measurements on dense films and bulk glasses of oxides and oxynitrides, this method's mean error, and its root-mean-square error in a change, were: density 1% low and 5% (45 cases); Young's modulus 18% low and 21% (29 cases); index 1% high and 3% (34 cases); dielectric constant κ 3% low and 37% (76 cases); Tauc gap 13% low and 23% (31 cases, and 1 with no value). Over amorphous materials of all sorts, they were 1% high and 2% for 50 bond lengths, and 1% high and 13% for 53 coordination numbers. No formation energy or thermal conductivity was compared.", "properties": {"density": {"bar": "met", "least_change_taken_as_resolved": "12%"}, "Young's modulus": {"bar": "missed, with an error in a change of 21% (23% among films), against a bar of 11% and 64% for predicting no change", "least_change_taken_as_resolved": "26%"}, "refractive index": {"bar": "missed, with an error in a change of 4.1% among films, against a bar of 3.5% and 19% for predicting no change", "least_change_taken_as_resolved": "7%"}, "dielectric constant κ": {"bar": "missed, with an error in a change of 37% (45% among films), against a bar of 15% and 90% for predicting no change", "least_change_taken_as_resolved": "57%"}, "Tauc gap": {"bar": "missed, with an error in a change of 23%, against a bar of 9% and 39% for predicting no change", "least_change_taken_as_resolved": "26%"}, "mean bond length": {"bar": "missed, with an error in a change of 2.7% among films, against a bar of 2% and 22% for predicting no change", "least_change_taken_as_resolved": "4%"}, "mean coordination number": {"bar": "missed, with an error in a change of 13% (15% among films), against a bar of 10% and 69% for predicting no change", "least_change_taken_as_resolved": "17%"}}}, "known_limit": "In the comparison with measurements, five of nine films with much La or Zr had a calculated κ of 1.6 to 1.8 times the measured one, though two of LaLuO₃ had a third too little. So a rise in κ that comes from adding either may not be real.", "atoms_in_the_cell": {"Ba": 3, "O": 65, "Zr": 31}, "density_g_per_cm3": 5.68, "youngs_modulus_gpa": 128.599, "mean_coordination": 6.794, "mean_bond_length_angstrom": 2.223, "formation_energy_ev_per_atom": -3.654, "static_dielectric_constant": 25.808, "refractive_index": 2.184, "tauc_gap_ev": 5.021, "bulk_modulus_gpa": 126.829, "shear_modulus_gpa": 48.309, "electronic_dielectric_constant": 4.608, "hse06_gap_between_levels_at_gamma_ev": 4.906, "failures": [], "structure_from_the_learned_potential": {"cubic_cell_side_angstrom": 10.78, "positions_angstrom": {"Ba": [[10.554, 0.293, 9.575], [2.37, 9.736, 3.052], [10.05, 6.163, 2.15]], "O": [[4.447, 5.312, 1.915], [7.851, 7.547, 1.886], [6.585, 1.629, 5.533], [8.375, 7.43, 9.463], [0.6, 8.574, 9.118], [3.338, 5.04, 4.487], [10.114, 1.744, 6.071], [1.289, 0.254, 7.517], [1.598, 7.19, 1.577], [5.783, 8.707, 1.058], [3.183, 8.237, 8.852], [7.476, 4.814, 3.303], [8.184, 5.045, 0.665], [5.366, 8.885, 4.96], [6.555, 10.207, 6.863], [5.445, 2.067, 8.337], [0.299, 6.198, 10.226], [3.802, 10.56, 8.57], [9.617, 3.526, 2.627], [3.624, 7.449, 3.495], [3.14, 1.646, 2.373], [8.488, 1.168, 0.044], [0.117, 1.195, 2.383], [2.687, 3.051, 8.483], [0.199, 2.831, 8.22], [9.778, 9.438, 0.971], [7.018, 2.374, 1.962], [0.992, 5.637, 7.811], [9.467, 4.903, 8.714], [2.214, 4.17, 0.423], [4.574, 2.765, 0.236], [8.716, 7.017, 6.913], [9.085, 9.563, 6.905], [1.077, 6.392, 4.186], [8.852, 3.91, 5.348], [10.684, 9.424, 3.872], [5.21, 10.771, 3.355], [9.024, 6.808, 4.43], [7.385, 9.908, 9.4], [5.693, 7.967, 8.945], [8.296, 1.52, 7.828], [3.02, 9.136, 0.474], [1.569, 3.777, 2.987], [0.971, 3.896, 5.705], [3.731, 2.36, 6.034], [6.121, 6.895, 6.663], [3.041, 5.994, 9.714], [7.456, 3.238, 9.864], [3.276, 7.477, 6.417], [8.12, 9.626, 4.404], [3.79, 5.146, 6.827], [2.057, 1.22, 10.64], [6.303, 6.924, 3.813], [5.953, 4.51, 5.279], [8.745, 1.399, 4.01], [5.11, 2.742, 3.495], [1.594, 1.652, 4.692], [3.182, 10.201, 5.783], [5.96, 5.932, 0.002], [10.647, 3.114, 0.058], [0.644, 7.88, 6.569], [7.348, 4.389, 7.398], [5.318, 0.461, 10.685], [7.541, 10.279, 1.965], [5.297, 4.836, 8.802]], "Zr": [[7.928, 8.934, 0.376], [9.181, 3.308, 7.334], [9.434, 10.531, 2.725], [9.834, 8.332, 5.339], [3.674, 1.563, 9.466], [8.714, 3.036, 0.845], [1.566, 2.092, 6.777], [7.318, 8.478, 7.748], [4.309, 6.656, 8.131], [4.253, 4.703, 10.762], [7.668, 5.708, 5.459], [4.657, 9.318, 10.18], [1.86, 7.626, 10.416], [4.685, 6.683, 5.028], [5.067, 10.754, 5.554], [3.155, 2.926, 4.112], [8.316, 0.471, 5.942], [7.141, 2.945, 3.952], [7.022, 1.227, 9.409], [7.412, 5.206, 9.444], [5.172, 1.464, 1.852], [5.219, 3.656, 7.031], [1.771, 5.796, 5.929], [10.57, 2.711, 4.202], [6.43, 8.986, 3.178], [6.598, 5.954, 1.935], [1.434, 2.425, 1.336], [0.975, 4.322, 9.474], [10.261, 6.956, 8.411], [2.272, 9.296, 7.326], [2.566, 5.919, 2.752]]}}, "structure_relaxed_by_dft": {"cubic_cell_side_angstrom": 10.776, "positions_angstrom": {"Ba": [[10.535, 0.287, 9.556], [2.375, 9.705, 3.066], [10.043, 6.154, 2.14]], "O": [[4.448, 5.284, 1.907], [7.843, 7.544, 1.889], [6.581, 1.668, 5.564], [8.364, 7.409, 9.458], [0.594, 8.572, 9.104], [3.339, 5.034, 4.487], [10.108, 1.745, 6.078], [1.293, 0.258, 7.516], [1.601, 7.178, 1.576], [5.763, 8.699, 1.075], [3.181, 8.225, 8.852], [7.479, 4.821, 3.312], [8.157, 5.04, 0.673], [5.35, 8.882, 4.96], [6.555, 10.203, 6.851], [5.446, 2.056, 8.336], [0.299, 6.192, 10.225], [3.813, 10.545, 8.566], [9.598, 3.529, 2.636], [3.643, 7.43, 3.466], [3.137, 1.641, 2.376], [8.494, 1.153, 0.073], [0.103, 1.206, 2.373], [2.692, 3.043, 8.471], [0.196, 2.839, 8.223], [9.777, 9.428, 0.968], [7.011, 2.384, 1.967], [0.989, 5.64, 7.807], [9.461, 4.922, 8.7], [2.224, 4.152, 0.419], [4.579, 2.754, 0.233], [8.718, 7.029, 6.897], [9.096, 9.57, 6.898], [1.085, 6.396, 4.178], [8.846, 3.909, 5.351], [10.679, 9.43, 3.86], [5.224, 0.005, 3.376], [9.032, 6.796, 4.419], [7.424, 9.911, 9.385], [5.695, 7.981, 8.946], [8.3, 1.501, 7.838], [2.991, 9.146, 0.472], [1.56, 3.773, 2.979], [0.975, 3.899, 5.697], [3.746, 2.337, 6.022], [6.12, 6.908, 6.667], [3.034, 5.984, 9.707], [7.489, 3.229, 9.838], [3.274, 7.469, 6.409], [8.119, 9.616, 4.398], [3.79, 5.136, 6.832], [2.049, 1.207, 10.623], [6.313, 6.922, 3.821], [5.943, 4.524, 5.271], [8.733, 1.397, 4.016], [5.105, 2.744, 3.495], [1.589, 1.651, 4.692], [3.175, 10.193, 5.788], [5.949, 5.952, 10.771], [10.64, 3.126, 0.07], [0.653, 7.88, 6.552], [7.339, 4.393, 7.392], [5.32, 0.451, 10.681], [7.528, 10.283, 1.954], [5.3, 4.831, 8.799]], "Zr": [[7.925, 8.935, 0.384], [9.164, 3.305, 7.344], [9.424, 10.542, 2.714], [9.833, 8.331, 5.323], [3.673, 1.556, 9.456], [8.709, 3.033, 0.848], [1.557, 2.091, 6.774], [7.316, 8.482, 7.741], [4.321, 6.656, 8.124], [4.254, 4.696, 10.741], [7.668, 5.711, 5.455], [4.646, 9.306, 10.196], [1.849, 7.621, 10.41], [4.687, 6.681, 5.024], [5.057, 10.769, 5.558], [3.151, 2.925, 4.114], [8.311, 0.476, 5.95], [7.138, 2.959, 3.958], [7.021, 1.227, 9.422], [7.412, 5.221, 9.447], [5.173, 1.463, 1.861], [5.224, 3.64, 7.023], [1.773, 5.8, 5.931], [10.56, 2.716, 4.204], [6.434, 8.983, 3.195], [6.586, 5.952, 1.933], [1.436, 2.417, 1.33], [0.977, 4.33, 9.473], [10.248, 6.949, 8.401], [2.266, 9.287, 7.327], [2.568, 5.898, 2.742]]}}, "run_times": ["melt and quench on the learned potential PET-MAD-S 1.6 (with VASP's single points, to correct its pressure), 6 runs (99 to 102 atoms): 6,156 to 12,472 s each on 4 vCPUs (AMD EPYC).", "r²SCAN+rVV10 relaxation in VASP, 6 runs (99 to 102 atoms): 399 to 910 s each on 16 vCPUs (AMD EPYC).", "r²SCAN response to a field in VASP, 4 runs (99 to 102 atoms): 2,550 to 3,285 s each on 16 vCPUs (AMD EPYC).", "r²SCAN+rVV10 force constants in VASP, 4 runs (99 to 102 atoms): 492 to 794 s each on 16 vCPUs (AMD EPYC).", "r²SCAN+rVV10 elastic constants in VASP, 6 runs (99 to 102 atoms): 607 to 2,295 s each on 16 vCPUs (AMD EPYC, Intel Xeon).", "HSE06 levels in VASP, 4 runs (99 to 102 atoms): 149 to 433 s each on 16 vCPUs (AMD EPYC, Intel Xeon).", "r²SCAN optical spectrum in VASP, 4 runs (99 to 102 atoms): 1,072 to 1,407 s each on 16 vCPUs (AMD EPYC, Intel Xeon)."]}